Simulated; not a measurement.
{"film": "amorphous In–Ga–Zn oxide (In:Ga:Zn = 1:1:4)", "defect": "none", "method": "Plane-wave PAW DFT in VASP 6.6.1, with the potentials In_d, Ga_d_GW, Zn, O and H, at 450 eV, in a periodic amorphous cell of about 72 metal atoms, made self-consistent at the one k-point (¼, ¼, ¼). Each run begins with a rough one in PBEsol, which in a charged cell gives a BRMIX warning, as it starts from neutral atoms. Every run is a single point at a structure that r²SCAN relaxed in our DFT code, in a cell that a learned potential had quenched. r²SCAN and LAK are meta-GGAs, and HSE06 is a screened hybrid. A quadrupole coupling, as NMR sees it, is C_Q = eQV_zz/h, where V_zz is the largest principal value in size of the electric field gradient at the nucleus, with the atoms at rest and no spin. η is that tensor's asymmetry, from 0 to 1, and near 1 the sign of C_Q means little. Q is 2.85783 for ²H, −25.58 for ¹⁷O, 772 for ¹¹⁵In, 107 for ⁷¹Ga and 122 for ⁶⁷Zn, in mb (Pyykkö, Mol. Phys. 116, 1328, 2018), the last good to 8%. The cores are frozen, so their polarisation is left out. Semicore r²SCAN frees the s and p shells under the metals' d shells, with their _sv_GW potentials at 520 eV. In, Ga and Zn count as bonded to O within 2.65, 2.35 and 2.5 Å, and to H within 2.45, 2.2 and 2.25, and H to O within 1.3.", "film's_making": "The film is modelled by 6 cubic, periodic and stoichiometric cells of 156 atoms, with no surface and no hydrogen of their own. A learned potential cooled each from a melt, at 10 K/ps from 1,900 to 700 K, at no pressure. 2 more of this film's cells were dropped for beginning to crystallise. r²SCAN relaxed the cells to zero pressure, though a cube keeps a shear stress of about 1 GPa, and aged them: it put a vacancy (neutral, and +2) or a proton at each O, or a hydride beside each metal atom, relaxed, undid that and relaxed again, and kept any form that was over 0.04 eV lower with no O–O or metal–metal bond. A wider search can still find lower ones. A sputtered or ALD film isn't made so, and its structure may differ.", "known_errors": "Against PySCF's r²SCAN with all electrons in 11 small molecules, the gradients at In, Ga and Zn were on average 10 to 12% too small with the usual potentials, and 2 to 4% with semicore ones, which free the next s and p shells. With either they were about 4% too small at O, and 3% too large at H. In four cells of amorphous InGaZnO₄, semicore potentials raised In's by 10%, Ga's by 9% and Zn's by 4%. No value here is corrected for that. In five defects' cells with the usual potentials, a cutoff of 600 eV or four k-points moved an element's in r²SCAN by under 1% on average. No larger cell was tried, and no second code has repeated a film.", "lab_check": "Against seven measured couplings of Zn, Ga and O in crystalline oxides and hydroxides, r²SCAN's median miss was 20%, which misses our bar of 15%, LAK's 20% and HSE06's 18%. r²SCAN's were 20 to 26% too small at three Ga, 43% at the one Zn, and up to 17% too large at three O. With semicore potentials, which we tried afterwards, its median miss was 18%. We found none at In or H, or in a film.", "series": "Quadrupole couplings: perfect cells of amorphous In–Ga–Zn oxide (In:Ga:Zn = 1:1:4)", "cell": {"name": "cell 2", "atoms": "In12 Ga12 Zn48 O84", "side_Å": 12.43, "film's_density_g/cm³": 5.7}, "¹¹⁵In": {"columns": "the atom (and its neighbours), its shortest and longest bonds in Å, C_Q in MHz in r²SCAN, LAK, HSE06 and semicore r²SCAN, and η in r²SCAN", "rows": ["0 (6 O) 2.18 2.38 235 231 249 269 0.25", "1 (5 O) 2.02 2.26 -163 -162 -172 -167 0.34", "2 (6 O) 2.12 2.51 256 256 269 277 0.38", "3 (6 O) 2.12 2.33 -148 -146 -156 -161 0.53", "4 (6 O) 2.15 2.63 58 59 60 62 0.16", "5 (6 O) 2.09 2.41 -114 -112 -120 -130 0.80", "6 (6 O) 2.11 2.59 234 231 247 259 0.16", "7 (5 O) 2.07 2.21 -222 -220 -235 -242 0.46", "8 (5 O) 2.07 2.22 196 195 208 222 0.09", "9 (5 O) 2.04 2.26 -258 -257 -274 -284 0.74", "10 (6 O) 2.10 2.30 -164 -163 -173 -174 0.42", "11 (5 O) 2.08 2.31 -211 -208 -224 -234 0.85"], "mean_size_of_C_Q_MHz": {"all": {"r²SCAN": 188, "LAK": 187, "HSE06": 199, "semicore r²SCAN": 207}, "the 5 with 5 O": {"r²SCAN": 210, "LAK": 208, "HSE06": 223, "semicore r²SCAN": 230}, "the 7 with 6 O": {"r²SCAN": 173, "LAK": 171, "HSE06": 182, "semicore r²SCAN": 190}}}, "⁷¹Ga": {"columns": "the atom (and its neighbours), its shortest and longest bonds in Å, C_Q in MHz in r²SCAN, LAK, HSE06 and semicore r²SCAN, and η in r²SCAN", "rows": ["12 (4 O) 1.81 1.91 12.1 12.1 12.7 13.3 0.36", "13 (4 O) 1.82 1.87 16.1 16.1 16.8 17.3 0.57", "14 (4 O) 1.81 1.84 -11.4 -11.4 -11.9 -12.3 0.36", "15 (4 O) 1.82 1.87 16.7 16.7 17.3 18.3 0.60", "16 (4 O) 1.82 1.89 11.7 11.8 12.1 13.0 0.39", "17 (4 O) 1.83 1.87 14.7 14.7 15.3 15.8 0.28", "18 (4 O) 1.83 1.91 -9.4 -9.4 -9.8 -10.4 0.88", "19 (4 O) 1.79 1.91 -17.9 -18.0 -18.7 -19.2 0.74", "20 (4 O) 1.85 1.90 20.7 20.7 21.4 23.2 0.57", "21 (4 O) 1.81 1.98 -23.5 -23.7 -24.9 -26.1 0.96", "22 (4 O) 1.82 1.87 10.0 9.9 10.2 10.9 0.14", "23 (5 O) 1.84 2.01 18.3 18.4 18.9 20.0 0.39"], "mean_size_of_C_Q_MHz": {"all": {"r²SCAN": 15.2, "LAK": 15.2, "HSE06": 15.8, "semicore r²SCAN": 16.7}, "the 11 with 4 O": {"r²SCAN": 14.9, "LAK": 15.0, "HSE06": 15.6, "semicore r²SCAN": 16.3}}}, "⁶⁷Zn": {"columns": "the atom (and its neighbours), its shortest and longest bonds in Å, C_Q in MHz in r²SCAN, LAK, HSE06 and semicore r²SCAN, and η in r²SCAN", "rows": ["24 (4 O) 1.91 2.06 22.9 23.4 23.4 23.6 0.77", "25 (4 O) 1.88 2.04 32.1 32.5 32.5 32.7 0.38", "26 (4 O) 1.91 2.03 -21.4 -21.6 -22.6 -21.1 0.21", "27 (4 O) 1.88 2.07 21.1 21.5 21.7 21.2 0.85", "28 (4 O) 1.87 2.13 -30.7 -31.1 -32.2 -32.0 0.49", "29 (4 O) 1.88 2.01 15.6 15.8 16.0 15.9 0.70", "30 (4 O) 1.85 2.25 34.4 35.0 35.0 35.2 0.43", "31 (5 O) 1.90 2.36 -27.2 -27.7 -28.1 -28.6 0.85", "32 (4 O) 1.92 1.97 -14.6 -14.9 -15.4 -15.7 0.63", "33 (5 O) 2.02 2.23 9.5 9.7 9.6 11.1 0.30", "34 (4 O) 1.93 1.99 10.0 10.2 10.4 10.7 0.82", "35 (4 O) 1.88 2.08 22.5 22.7 23.1 23.5 0.35", "36 (4 O) 1.94 2.06 12.6 12.9 12.9 13.8 0.86", "37 (4 O) 1.95 1.99 10.1 10.4 10.4 10.8 0.96", "38 (4 O) 1.86 2.12 34.2 34.7 35.0 35.2 0.67", "39 (4 O) 1.91 2.00 -19.5 -19.6 -20.5 -20.0 0.56", "40 (4 O) 1.97 2.07 16.2 16.6 16.6 16.9 0.96", "41 (4 O) 1.91 2.01 16.2 16.5 16.7 17.4 0.49", "42 (4 O) 1.94 2.14 33.2 34.1 33.5 35.4 0.40", "43 (5 O) 1.96 2.44 25.2 25.9 25.5 26.4 0.62", "44 (4 O) 1.97 2.10 20.0 20.5 20.3 21.2 0.45", "45 (4 O) 1.93 2.00 -6.8 -6.9 -7.1 7.0 0.88", "46 (4 O) 1.90 2.10 -22.2 -22.7 -23.1 -23.4 0.94", "47 (4 O) 1.97 2.04 11.7 11.8 11.8 13.3 0.71", "48 (4 O) 1.93 2.05 -17.4 -17.7 -18.0 -18.3 0.39", "49 (4 O) 1.93 2.25 27.5 28.1 28.0 28.2 0.32", "50 (4 O) 1.86 2.03 -22.4 -22.6 -23.4 -22.3 0.66", "51 (4 O) 1.92 2.08 29.6 30.1 29.9 31.2 0.80", "52 (5 O) 1.92 2.38 -15.9 -16.2 -16.7 -16.5 0.88", "53 (4 O) 1.93 2.12 -19.3 19.6 -19.9 20.5 1.00", "54 (5 O) 1.95 2.22 -11.5 -11.6 -11.5 -11.3 0.67", "55 (4 O) 1.92 2.07 26.2 26.7 26.5 27.3 0.26", "56 (4 O) 1.94 2.11 -21.5 -21.8 -22.5 -22.7 0.57", "57 (4 O) 1.94 2.01 14.4 14.6 -15.0 -15.5 0.97", "58 (4 O) 1.90 2.10 29.7 30.3 30.4 30.7 0.30", "59 (4 O) 1.94 2.07 -18.2 -18.4 -19.1 -19.6 0.67", "60 (4 O) 1.89 2.05 -22.0 -22.3 -23.0 -21.7 0.24", "61 (4 O) 1.90 2.06 19.2 19.6 19.7 19.9 0.73", "62 (4 O) 1.97 2.06 -18.0 -18.2 -18.7 -19.5 0.83", "63 (4 O) 1.92 2.05 -17.9 -18.1 -18.7 -19.9 0.46", "64 (4 O) 1.96 2.01 12.8 13.0 13.1 -14.1 0.94", "65 (4 O) 1.87 2.13 -28.4 28.9 -29.8 28.9 0.99", "66 (4 O) 1.92 2.03 -20.2 -20.7 -21.3 -21.3 0.47", "67 (4 O) 1.88 2.08 -23.3 -23.5 -24.4 -24.0 0.74", "68 (4 O) 1.94 2.03 24.6 25.2 24.9 26.0 0.30", "69 (5 O) 2.06 2.18 -6.4 -6.6 -6.4 -7.2 0.86", "70 (4 O) 1.88 2.08 -20.7 -20.9 -21.8 -21.9 0.89", "71 (4 O) 1.90 2.06 -25.1 -25.2 -26.3 -25.4 0.38"], "mean_size_of_C_Q_MHz": {"all": {"r²SCAN": 20.5, "LAK": 20.8, "HSE06": 21.1, "semicore r²SCAN": 21.4}, "the 42 with 4 O": {"r²SCAN": 21.1, "LAK": 21.5, "HSE06": 21.8, "semicore r²SCAN": 22.0}, "the 6 with 5 O": {"r²SCAN": 15.9, "LAK": 16.3, "HSE06": 16.3, "semicore r²SCAN": 16.8}}}, "¹⁷O": {"columns": "the atom (and its neighbours), its shortest and longest bonds in Å, C_Q in MHz in r²SCAN, LAK, HSE06 and semicore r²SCAN, and η in r²SCAN", "rows": ["72 (InZn3) 1.94 2.13 -2.56 -2.48 -2.66 -2.54 0.77", "73 (InGaZn) 1.82 2.19 -4.77 -4.55 -5.00 -4.78 0.97", "74 (GaZn3) 1.97 2.05 -2.16 -2.13 -2.20 -2.14 0.41", "75 (Zn4) 1.92 2.01 3.03 2.85 3.13 3.01 0.78", "76 (Zn3) 1.87 1.94 4.28 4.08 4.42 4.26 0.16", "77 (GaZn3) 1.82 2.44 2.21 2.09 2.31 2.20 0.69", "78 (InGaZn2) 1.84 2.28 2.92 2.75 3.08 2.93 0.65", "79 (InZn3) 1.97 2.15 2.26 2.20 2.27 2.22 0.17", "80 (InZn3) 2.01 2.12 2.87 2.76 2.99 2.85 0.47", "81 (Ga2Zn2) 1.87 2.25 3.96 3.82 4.01 3.94 0.15", "82 (InZn3) 1.96 2.28 4.12 3.91 4.27 4.10 0.25", "83 (Zn3) 1.91 1.94 -3.88 -3.68 -4.04 -3.86 0.68", "84 (InZn3) 2.00 2.15 2.24 -2.21 2.34 2.21 0.96", "85 (Zn4) 1.93 2.13 -2.13 -2.03 -2.21 -2.11 0.79", "86 (InZn3) 1.97 2.19 -2.70 -2.55 -2.86 -2.69 0.50", "87 (InZn3) 2.00 2.19 2.13 2.06 2.23 2.13 0.75", "88 (GaZn3) 1.83 2.12 -3.19 -3.12 -3.29 -3.19 0.62", "89 (Ga2Zn2) 1.87 2.12 2.87 2.81 2.97 2.89 0.61", "90 (Zn4) 1.92 1.99 -0.56 -0.56 -0.56 -0.55 0.42", "91 (Zn4) 1.86 2.36 -2.36 -2.28 -2.45 -2.35 0.74", "92 (In2GaZn) 1.83 2.35 -2.57 -2.48 -2.68 -2.58 0.68", "93 (Zn4) 1.92 2.03 1.89 1.79 1.92 1.86 0.67", "94 (InGaZn2) 1.84 2.37 3.12 2.91 3.27 3.11 0.37", "95 (Zn4) 1.89 2.08 -1.00 -0.97 -0.98 -1.00 0.82", "96 (In2Zn) 1.90 2.12 4.39 4.02 4.62 4.40 0.48", "97 (In2Zn2) 1.93 2.19 3.12 2.97 3.25 3.10 0.48", "98 (InGaZn2) 1.84 2.38 3.48 3.28 3.67 3.49 0.16", "99 (In2Zn2) 1.94 2.63 3.76 3.57 3.87 3.75 0.28", "100 (In2Zn2) 1.97 2.19 1.81 1.69 1.95 1.81 0.41", "101 (GaZn2) 1.81 2.02 -4.30 -4.05 -4.47 -4.30 0.59", "102 (InGaZn2) 1.84 2.38 1.67 1.58 1.67 1.67 0.56", "103 (In2Zn2) 2.03 2.18 -2.14 -2.07 -2.28 -2.12 0.52", "104 (Ga2Zn2) 1.91 2.05 -2.24 -2.20 -2.31 -2.25 0.98", "105 (Ga2Zn2) 1.87 2.08 -2.32 -2.24 -2.42 -2.34 0.71", "106 (Zn4) 1.93 1.98 -2.29 -2.24 -2.34 -2.28 0.70", "107 (InGaZn2) 1.81 2.59 2.08 2.02 2.18 2.08 0.65", "108 (In2Zn) 1.90 2.07 4.51 4.16 4.75 4.50 0.29", "109 (InZn3) 1.91 2.25 0.83 -0.64 0.97 0.84 0.95", "110 (Zn4) 1.94 2.02 2.67 2.62 2.72 2.66 0.80", "111 (In3Zn) 1.92 2.21 2.46 2.31 2.62 2.43 0.32", "112 (Zn3) 1.88 1.91 3.95 3.67 4.10 3.95 0.43", "113 (In3Zn) 2.06 2.33 -2.47 -2.36 -2.52 -2.43 0.48", "114 (GaZn2) 1.83 1.98 -2.66 -2.56 -2.81 -2.67 0.58", "115 (InZn3) 1.93 2.13 2.57 2.46 2.67 2.56 0.77", "116 (Zn4) 1.90 2.07 -1.69 -1.52 -1.78 -1.69 0.79", "117 (InZn3) 1.91 2.17 -1.35 -1.28 -1.39 -1.33 0.78", "118 (GaZn3) 1.81 2.05 -1.75 -1.65 -1.89 -1.78 0.79", "119 (In2Zn2) 2.08 2.18 2.11 1.98 -2.30 2.10 0.98", "120 (InZn3) 1.97 2.21 -2.38 -2.30 -2.53 -2.37 0.39", "121 (Zn3) 1.87 1.96 3.21 3.10 3.35 3.21 0.86", "122 (InGaZn2) 1.87 2.41 3.86 3.63 4.04 3.87 0.46", "123 (InGaZn2) 1.87 2.17 2.24 2.16 2.33 2.24 0.46", "124 (InGaZn) 1.83 2.18 5.18 4.80 5.42 5.17 0.47", "125 (InZn3) 1.97 2.17 -1.25 -1.32 -1.17 -1.24 0.22", "126 (InZn3) 1.97 2.19 2.75 2.57 2.85 2.74 0.52", "127 (InGaZn2) 1.90 2.26 -3.37 -3.27 -3.44 -3.37 0.57", "128 (Ga2Zn) 1.85 2.06 -3.62 -3.52 -3.71 -3.64 0.34", "129 (GaZn2) 1.85 1.97 4.51 4.35 4.62 4.50 0.60", "130 (In2Zn2) 2.02 2.30 3.19 3.06 3.31 3.18 0.97", "131 (Ga2Zn) 1.83 1.96 4.89 4.64 4.99 4.88 0.31", "132 (GaZn3) 1.85 2.01 2.11 2.06 2.16 2.10 0.76", "133 (Ga2Zn) 1.82 1.92 4.64 4.39 4.79 4.65 0.47", "134 (Zn4) 1.93 2.04 1.73 1.64 1.79 1.73 0.67", "135 (In2Zn) 1.95 2.10 4.01 3.64 4.30 4.01 0.33", "136 (InGa2) 1.82 2.25 5.39 5.11 5.56 5.39 0.27", "137 (InGaZn) 1.82 2.21 5.28 4.93 5.49 5.27 0.60", "138 (InZn3) 1.96 2.22 -2.97 -2.83 -3.12 -2.94 0.52", "139 (In3Zn) 1.94 2.16 1.67 1.67 1.72 1.67 0.21", "140 (In2Zn2) 1.90 2.51 -2.60 -2.44 -2.76 -2.59 0.91", "141 (GaZn3) 1.87 2.06 -2.78 -2.70 -2.88 -2.79 0.50", "142 (In2Zn2) 2.01 2.18 -2.89 -2.80 -2.97 -2.86 0.34", "143 (InZn3) 1.92 2.15 -3.35 -3.20 -3.56 -3.32 0.35", "144 (InZn3) 1.85 2.20 1.87 1.79 1.90 1.85 0.49", "145 (InGa2Zn) 1.91 2.31 -2.70 -2.59 -2.78 -2.70 0.80", "146 (InGaZn) 1.86 2.09 -3.86 -3.66 -4.06 -3.87 0.79", "147 (InGaZn2) 1.84 2.24 3.30 3.09 3.48 3.29 0.77", "148 (GaZn3) 1.86 2.10 -2.76 -2.71 -2.82 -2.77 0.96", "149 (Zn3) 1.86 1.88 4.63 4.22 4.86 4.61 0.45", "150 (InZn3) 1.93 2.16 -1.98 -1.93 -1.97 -1.97 0.12", "151 (Ga2Zn) 1.79 2.10 4.64 4.39 4.79 4.65 0.77", "152 (Zn4) 1.93 2.03 2.38 2.28 2.45 2.37 0.25", "153 (Ga3) 1.82 1.87 5.40 5.04 5.61 5.40 0.31", "154 (In2Ga) 1.83 2.15 4.18 3.81 4.44 4.18 0.54", "155 (GaZn3) 1.84 2.22 -3.41 -3.27 -3.50 -3.41 0.72"], "mean_size_of_C_Q_MHz": {"all": {"r²SCAN": 2.97, "LAK": 2.82, "HSE06": 3.09, "semicore r²SCAN": 2.96}, "the 22 with 3 metals": {"r²SCAN": 4.37, "LAK": 4.11, "HSE06": 4.55, "semicore r²SCAN": 4.37}, "the 62 with 4 metals": {"r²SCAN": 2.47, "LAK": 2.37, "HSE06": 2.57, "semicore r²SCAN": 2.46}}}, "run_times": ["r²SCAN ground state, with core levels and field gradients, in VASP (156 atoms): 633 s on 16 vCPUs (AMD EPYC).", "LAK ground state, with core levels and field gradients, in VASP (156 atoms): 452 s on 16 vCPUs (Intel Xeon).", "HSE06 ground state, with core levels and field gradients, in VASP (156 atoms): 3,898 s on 16 vCPUs (AMD EPYC).", "semicore r²SCAN ground state, with core levels and field gradients, in VASP (156 atoms): 2,271 s on 16 vCPUs (AMD EPYC)."]}